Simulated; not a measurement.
{"formula": "Rb2LiScCl6", "space_group": "Fm-3m", "property": "spin–orbit splittings at the band edges", "method": {"name": "r²SCAN with spin–orbit coupling", "program": "dft", "known_error": "In our tests on 11 semiconductors with no atom heavier than tellurium, r²SCAN's split-off energies were typically 5% under the measured ones (in Carrier and Wei, arXiv:cond-mat/0403409), while its gaps are usually too narrow, and its spin splittings have had only one test against measurement (Sakano et al., arXiv:1205.3005)."}, "notes": ["The bands, and so the gap, were made self-consistent with spin–orbit coupling, with no atom moved.", "The crystal has an inversion, which with time reversal keeps every level twofold, so no band's spins are split.", "The remaining notes are on the crystal's structure and ground state.", "The gap of a halide in r²SCAN+rVV10 is typically 25 to 35% too narrow, by our tests."], "structure": {"cell": {"a": 10.005}, "sites": [["Rb", "8c", 0.25, 0.25, 0.25], ["Li", "4a", 0, 0, 0], ["Sc", "4b", 0.5, 0.5, 0.5], ["Cl", "24e", 0.2526, 0, 0]], "relaxed_in": "r²SCAN+rVV10", "starting_structure": "a calculated one from the Materials Project"}, "values": {"r²SCAN_gap_without_the_coupling_eV": 4.23, "r²SCAN_gap_with_the_coupling_eV": 4.2, "valence_top_at": "Γ", "conduction_bottom_at": "Γ", "valence_split_off_energy_eV": 0.066, "valence_spin_splitting_meV": 0, "valence_spin_splitting_coefficient_α_eV_Å": 0, "conduction_split_off_energy_eV": 0.02, "conduction_spin_splitting_meV": 0, "conduction_spin_splitting_coefficient_α_eV_Å": 0}, "ground_state": {"method": "r²SCAN+rVV10", "program": "dft", "energy_above_hull_meV_per_atom": 0, "magnetic_order": "none"}, "notes_on_the_results": {"notes": ["Without the coupling, the valence edge at Γ is a threefold level. With it, the edge there is fourfold, counting spins, and a twofold level lies 66 meV lower, which is the split-off energy.", "Without the coupling, the conduction edge at Γ is a threefold level. With it, the edge there is fourfold, counting spins, and a twofold level lies 20 meV higher, which is the split-off energy."]}, "run_times": {"this_property": ["r²SCAN single point, 2 runs (10 atoms): 6 s (4×4×4 k-mesh) and 7 s (6×6×6 k-mesh) on 4 vCPUs (AMD EPYC).", "r²SCAN single point with band energies, 2 runs (10 atoms, 4×4×4 k-mesh): 6 s (bands at 2 k-points) and 8 s (bands at 20 k-points) on 4 vCPUs (AMD EPYC).", "r²SCAN+SOC single point with band energies (10 atoms, 4×4×4 k-mesh, with a search for the band edges over many further k-points): 8 s on 16 vCPUs (AMD EPYC).", "Together these used 3.9 vCPU-minutes."]}}